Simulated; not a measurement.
{"formula": "Ba2Zn3As2O2", "space_group": "I4/mmm", "property": "electronic permittivity and Born charges", "method": {"name": "HSE06 perturbation theory, with the ions held, on the structure from r²SCAN", "program": "dft", "known_error": "In our tests of HSE06 on 19 crystals without moments, the electronic permittivity was typically 2% from the measured one, and at worst 35% too low."}, "notes": ["The structure's stability wasn't tested in HSE06.", "The remaining notes are on the crystal's structure and ground state.", "The gap of an oxide of Zn, Cd, In or tetravalent Sn in r²SCAN is often half the real one."], "caution": "Some of these results are doubtful; see the notes after them.", "structure": {"cell": {"a": 4.168, "c": 19.912}, "sites": [["Ba", "4e", 0, 0, 0.4113], ["Zn", "2a", 0, 0, 0], ["Zn", "4d", 0, 0.5, 0.25], ["As", "4e", 0, 0, 0.1752], ["O", "4c", 0, 0.5, 0]], "relaxed_in": "r²SCAN", "starting_structure": "a calculated one from the Materials Project"}, "values": {"electronic_permittivity": null, "refractive_index": null, "principal_refractive_indices": null, "birefringence": null, "reflectance_below_the_gap": null, "electronic_polarisability_Å3_per_formula_unit": null, "electronic_permittivity_tensor": null, "born_charges_e": null}, "ground_state": {"method": "r²SCAN", "program": "dft", "energy_above_hull_meV_per_atom": 6, "magnetic_order": "none"}, "notes_on_the_results": {"notes": ["The numbers that follow are only as calculated, and are too unsure to count as results. The response to a field didn't converge with the k-points of our usual mesh, and no finer one was run.", "Electronic permittivity ε∞, with the ions held: 8.12 in the plane of a and b and 7.06 along c, with a mean of 7.77. Well below the gap and above the vibrations, the mean gives a refractive index of 2.788, and the birefringence is 0.193, with the lower index for a field along c.", "Born charges in e, as means over directions: Ba +2.91 (principal values +2.52, +2.52 and +3.70), Zn1 +2.65, Zn2 +1.65 (principal values +0.65, +2.15 and +2.15), As −2.89 (principal values −3.21, −3.21 and −2.23), O −3.00 (principal values −3.47, −2.88 and −2.64).", "Where the gap without exact exchange is narrow or closed, as it is here, HSE06's electronic permittivity can be far off."]}, "run_times": {"this_property": ["HSE06 single point (9 atoms, 64 k-points): 16 s on 16 vCPUs (AMD EPYC).", "HSE06 DFPT permittivity and Born charges with their ground state (9 atoms, 64 k-points): 18 min on 16 vCPUs (AMD EPYC).", "Together these used 4.9 vCPU-hours."]}}